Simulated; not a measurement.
{"formula": "C2H5NO", "space_group": "R3c", "property": "electric field gradients and quadrupole couplings", "method": {"name": "r²SCAN+rVV10", "program": "dft", "known_error": "In our tests on 74 crystals, 83 quadrupole couplings of various elements lay typically 10% from the measured ones, and within 25% four times in five, though small ones can be far off."}, "notes": ["The gradients are for atoms at rest. Vzz is the tensor's principal value of largest size. A coupling is the size of eQVzz/h, for the isotope's tabulated quadrupole moment Q (Stone, IAEA, INDC(NDS)-0833, 2021). A site's number counts its element's sites in the structure's order.", "Our tests had no ²H, and no ¹⁴N in a molecule. Where water or a CH₃, NH₃ or NH₄ group turns, a measured coupling is an average, and can be far smaller.", "The remaining notes are on the crystal's structure and ground state.", "In a crystal of molecules, the gap in r²SCAN+rVV10 was typically 35 to 45% narrower than by G₀W₀ in our tests."], "values": {"sites": {"C1": {"Vzz_1e21_V_per_m2": 4.05, "asymmetry": 0.36}, "C2": {"Vzz_1e21_V_per_m2": 0.83, "asymmetry": 0.47}, "H1": {"Vzz_1e21_V_per_m2": 2.93, "asymmetry": 0.17, "isotope": "2H", "quadrupole_coupling_size_MHz": 0.203, "highest_NQR_line_MHz": 0.161}, "H2": {"Vzz_1e21_V_per_m2": 2.81, "asymmetry": 0.04, "isotope": "2H", "quadrupole_coupling_size_MHz": 0.194, "highest_NQR_line_MHz": 0.148}, "H3": {"Vzz_1e21_V_per_m2": 2.96, "asymmetry": 0.18, "isotope": "2H", "quadrupole_coupling_size_MHz": 0.205, "highest_NQR_line_MHz": 0.163}, "H4": {"Vzz_1e21_V_per_m2": 2.81, "asymmetry": 0.03, "isotope": "2H", "quadrupole_coupling_size_MHz": 0.194, "highest_NQR_line_MHz": 0.147}, "H5": {"Vzz_1e21_V_per_m2": 2.75, "asymmetry": 0.03, "isotope": "2H", "quadrupole_coupling_size_MHz": 0.19, "highest_NQR_line_MHz": 0.144}, "O": {"Vzz_1e21_V_per_m2": -13.2, "asymmetry": 0.57, "isotope": "17O", "quadrupole_coupling_size_MHz": 8.16, "highest_NQR_line_MHz": 2.32}, "N": {"Vzz_1e21_V_per_m2": -5.43, "asymmetry": 0.4, "Vzz_axis": "at 88° to the line to its nearest atom, an H", "isotope": "14N", "quadrupole_coupling_size_MHz": 2.68, "highest_NQR_line_MHz": 2.28}}}, "structure": {"cell": {"a": 11.392, "c": 12.476}, "sites": [["C", "18b", 0.0066, 0.3435, 0], ["C", "18b", 0.0131, 0.1999, 0.3358], ["H", "18b", 0.0921, 0.5154, 0.2653], ["H", "18b", 0.1105, 0.5621, 1.0036], ["H", "18b", 0.1795, 0.4254, 0.2478], ["H", "18b", 0.1788, 0.0413, 0.4045], ["H", "18b", 0.1762, 0.034, 0.2628], ["O", "18b", 0.0911, 0.4269, 0.7094], ["N", "18b", -0.0024, 0.2322, 0.6145]], "relaxed_in": "r²SCAN+rVV10", "starting_structure": "a measured one from the Crystallography Open Database"}, "ground_state": {"method": "r²SCAN+rVV10", "program": "dft", "energy_above_hull_meV_per_atom": 61, "magnetic_order": "none"}, "notes_on_the_results": {"notes": ["By Löwdin's projections, N's p orbital along the axis of Vzz holds 1.61 electrons, and the two across it 1.31 each on average. These counts move charge from anions to cations, so they compare only between sites with like neighbours, and to about 0.03 electron. In our tests such counts followed large changes of a gradient, but not always those of about 10%.", "The remaining notes are on the crystal's structure and ground state.", "Its volume ends 10% smaller and its cell's c ends 8% shorter than in the measured structure from which it began. The calculation leaves out thermal and zero-point expansion."]}, "run_times": {"this_property": ["r²SCAN+rVV10 single point with electric field gradients (54 atoms, 108 k-points): 15 s on 16 vCPUs (AMD EPYC).", "r²SCAN+rVV10 single point (54 atoms, 108 k-points): 21 s on 16 vCPUs (AMD EPYC).", "Together these used 9.6 vCPU-minutes."]}}